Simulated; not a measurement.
{"material": "amorphous Ta₄₈Ti₂₇La₂₅ oxide", "nominal_atomic_percent": {"La": 8.03, "O": 67.9, "Ta": 15.41, "Ti": 8.67}, "how_its_cells_were_made": "The learned potential PET-MAD-S 1.6 cooled 6 melts of about 102 atoms (starting temperature 4000 to 4400 K) at 88 to 97 K/ps, with its pressure corrected to DFT's, to 45% of their starting temperature, and then to 300 K in a few ps. VASP, in r²SCAN+rVV10 without spin, then relaxed each glass's atoms and volume at 0 K. Springs kept the hot anions from pairing. So fast a quench leaves more disorder than a real glass has, and the composition may really crystallise or unmix.", "cell": "Number 6 of 6. One cell's values scatter about the glass's.", "atoms_in_the_cell": {"La": 8, "O": 70, "Ta": 16, "Ti": 9}, "structure": {"method": "A learned potential's quench, last relaxed in r²SCAN+rVV10 by our DFT code.", "cubic_cell_side_angstrom": 11.167, "positions_angstrom": {"La": [[2.27, 1.6, 1.09], [7.19, 10.68, 4.94], [9.69, 4.16, 5.54], [9.06, 1.11, 8.1], [8.02, 4.81, 9.01], [2.42, 6.33, 6.44], [5.12, 4.2, 4.41], [2.91, 10.45, 4.28]], "O": [[9.76, 6.51, 5.05], [3.08, 3.26, 3.06], [6.39, 10.86, 2.7], [10.32, 8.59, 6.53], [7.27, 2.33, 9.43], [0.43, 6.06, 10.81], [4.88, 2.4, 6.1], [2.72, 0.21, 10.23], [8.85, 3.7, 0.53], [0.59, 4.5, 3.89], [4.03, 9.59, 0.64], [7.7, 8.79, 1.6], [10.91, 2.44, 1.05], [2.46, 1.47, 5.34], [6.61, 4.1, 7.3], [4.96, 10.45, 5.82], [9.55, 9.62, 8.88], [1.02, 1.37, 3.23], [0.84, 10.51, 7.29], [8.21, 6.57, 2.94], [9.77, 6.9, 8.74], [4.0, 5.47, 0.56], [4.76, 8.91, 2.94], [0.71, 10.82, 1.01], [4.65, 6.12, 5.69], [10.4, 4.27, 9.59], [7.37, 5.12, 4.77], [3.85, 0.64, 2.63], [6.39, 4.6, 2.03], [2.23, 8.83, 2.58], [10.3, 5.39, 1.79], [11.05, 0.72, 9.55], [9.37, 0.73, 3.06], [7.87, 6.97, 6.88], [4.73, 2.01, 0.56], [6.1, 2.12, 3.79], [7.18, 1.79, 1.17], [7.22, 7.4, 9.55], [10.54, 7.74, 2.72], [6.42, 8.19, 4.88], [6.35, 10.71, 11.16], [9.25, 0.43, 0.27], [6.84, 9.5, 7.72], [1.01, 7.12, 4.56], [4.15, 6.49, 3.15], [4.22, 3.07, 8.4], [6.73, 0.82, 7.1], [9.99, 8.66, 0.26], [3.26, 8.34, 5.4], [0.25, 5.13, 7.08], [4.13, 9.37, 8.81], [1.13, 7.54, 8.09], [3.32, 0.47, 7.55], [5.48, 7.59, 0.85], [9.12, 3.17, 7.45], [9.34, 0.3, 5.77], [5.25, 0.76, 9.1], [2.21, 5.46, 9.09], [1.07, 9.62, 9.71], [8.89, 3.33, 3.04], [2.62, 3.94, 5.79], [7.99, 6.16, 0.57], [1.6, 3.91, 0.26], [8.78, 8.82, 4.41], [0.34, 10.1, 4.47], [1.52, 2.22, 8.11], [11.08, 2.29, 5.28], [6.1, 4.75, 10.21], [2.73, 7.64, 10.98], [1.89, 6.28, 1.85]], "Ta": [[6.12, 1.37, 10.66], [10.68, 10.37, 10.94], [3.39, 7.74, 1.77], [5.22, 10.61, 7.66], [5.89, 5.7, 0.55], [3.13, 2.42, 6.98], [8.17, 8.19, 8.31], [10.61, 8.34, 4.64], [1.72, 2.93, 4.23], [10.84, 4.26, 0.28], [7.86, 6.92, 4.9], [5.95, 9.45, 1.41], [0.21, 5.89, 8.77], [9.08, 1.91, 1.52], [1.61, 0.43, 8.68], [10.64, 0.66, 4.44]], "Ti": [[8.28, 4.83, 2.18], [5.53, 1.33, 2.39], [2.33, 5.63, 10.89], [4.67, 7.6, 4.59], [0.54, 6.18, 2.98], [0.04, 9.04, 8.04], [3.05, 9.39, 10.27], [5.9, 2.59, 7.69], [9.02, 7.58, 1.4]]}}, "density": {"method": "The volume that VASP's r²SCAN+rVV10 gave after the learned potential's quench.", "known_error": "It was 4% from the measured density (root mean square) in 45 oxide glasses and dense films.", "g_per_cm3": 6.63}, "thermal_conductivity": {"method": "Calculated by the harmonic theory of Allen and Feldman, in r²SCAN+rVV10 without spin, by our plane-wave PAW DFT code. That relaxed the cell's atoms again at its volume, to 0.003 eV/Å, and found its force constants by perturbation theory, at 500 eV and Γ. They were interpolated to 4×4×4 wavevectors, with the long-ranged forces of the Born charges. A mode's diffusivity sums its couplings to the others by the heat flux, and we gave that sum's delta function a Gaussian's standard deviation of 1 meV, which is four spacings of the lower half of the modes. The modes have Bose–Einstein statistics, and the structure is frozen at every temperature. Anharmonicity, the long free paths of sound waves, any electrons' heat and a film's interfaces are left out.", "known_error": "It usually reads low, and it failed its check on films. For about 55 bulk oxide glasses at room temperature, it gave a median 0.8 of the measured value, and 0.65 to 1.1 for eight in ten. About a quarter of those were measured as diffusivities, which we multiplied by our own heat capacities. For 19 oxide and nitride films the median was 0.8 too, but that range was 0.5 to 1.6, and it predicted the changes between one laboratory's films no better than assuming none. In–Zn and In–Ga–Zn oxides read 0.45 to 0.75, and no oxide of Hf or Zr could be checked. Other temperatures are nearly unchecked, and the cold values can be much lower still, as Si₃N₄'s was at 100 K.", "at_300_k_w_per_m_k": 0.688, "along_x_y_and_z_at_300_k_w_per_m_k": [0.734, 0.682, 0.647], "by_temperature_w_per_m_k": {"100 K": 0.345, "150 K": 0.473, "200 K": 0.568, "250 K": 0.637, "300 K": 0.688, "400 K": 0.752, "500 K": 0.789, "600 K": 0.812}}, "dielectric_response": {"method": "Perturbation theory in r²SCAN+rVV10 by our DFT code, on a shifted 2×2×2 mesh, with the ions' part from the harmonic modes at Γ. One soft mode can dominate that part in a cell.", "known_error": "These weren't themselves checked against measurements. In 356 oxide cells both constants were a median 2% above those of a method in VASP, whose static constant erred by about 25% against measured oxides. That one was 1.6 to 1.8 times too high for five of nine films with much La or Zr, and only 0.4 to 0.6 of the four highest measured constants, those of Nb₂O₅, SrTa₂O₆, LaLuO₃ and a bismuth borate.", "electronic_dielectric_constant": 4.45, "static_dielectric_constant": 21.1, "mean_born_charges_e": {"La": 4.49, "O": -2.46, "Ta": 5.9, "Ti": 4.68}}, "run_times": ["r²SCAN+rVV10 relaxation, perturbation theory with a field and Allen–Feldman sums in our DFT code (103 atoms): 644 s on 16 vCPUs (AMD EPYC)."]}